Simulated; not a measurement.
{"material": "amorphous Hf₁O₁.₇₁N₀.₁₉ on GaN", "family": "amorphous insulators on GaN and silicon carbide", "design": {"channel": "GaN", "host": "Hf", "guest": null, "share": 0.2, "nitrogen": 0.1}, "what": "band alignment of amorphous Hf₁O₁.₇₁N₀.₁₉ on GaN(0001)", "method": "The line-up is the mean of 10 stacks in r²SCAN, and the insulator's edges are the median of 6 vibrating cells in dielectric-dependent PBE0. All were quenched with the learned potential PET-MAD. The channel's edges are HSE06's, with spin–orbit coupling. The code is our DFT code, but for the channel's lattice and spin–orbit shift and the permittivity, which are VASP's. The interfaces are abrupt, with no interlayer. A stack has a gap if r²SCAN gives it over 0.3 eV at its one k-point. The others are averaged in, and the barriers are unsound if they are the majority. The optical permittivity is from r²SCAN in VASP.", "check_against_measurements": {"summary": "Barriers for holes were compared with 18 photoemission values from three groups, mostly of simple oxides on GaN. A change of insulator within one group's values was 0.63 eV off, against 1.03 eV for predicting no change, but among the metal oxides alone it was hardly better than predicting no change. Barriers for electrons failed the same check (1.6 eV off, no better than no change), and oxynitrides, the interface's own dipole and the other properties are unchecked.", "properties": {"barrier for holes": {"bar": "missed, with an error in a change of 0.63 eV, where 0.5 was allowed and predicting no change gives 1.03", "least_change_taken_as_resolved": "0.65 eV"}}, "failed": {"barrier for electrons": "an error in a change of 1.63 eV, against a bar of 0.50 and 1.60 for predicting no change"}}, "known_limit": "Against 12 measured cases on GaN and SiC, ten of this method's conduction edges were within about 0.8 eV, as often high as low. MgO's was about 3 eV too low, and that of an oxide of Al and Ti 1.5 eV too high. So a change in the barrier for electrons between insulators was no better than predicting none.", "caveats": ["By our own rule, a cell is partly crystallised if its cations' strongest Bragg peak is over half a perfect crystal's. Glassy ones have 0.15 to 0.4 of it, and some lie between.", "The hybrid's gaps of these glasses can miss those of real films by about 2 eV either way. Silica's is 9.9 eV against a measured 8.9 (Afanas'ev and Stesmans, 2000), and MgO's barriers on GaN are 2.3 eV for holes and 0.1 for electrons, against a measured 1.2 and 2.8 (Supardan and colleagues, 2019)."], "against_photoemission": "This very pair wasn't compared. In the check's HfO₂ on GaN, the barrier for holes is 0.31 eV above the median of 2 series of measurements (whose values span 1.3 eV). Nitrogen moves the valence edge, and this design may miss by another amount.", "percent_of_stacks_with_a_gap": 100.0, "channel_gap_ev": 3.154, "values": {"electron_barrier_ev": 1.684, "hole_barrier_ev": 0.458, "insulator_gap_ev": 5.296, "density_g_cm3": 9.211, "optical_permittivity": 4.431}, "standard_errors_of_sampling": {"electron_barrier_ev": 0.093, "hole_barrier_ev": 0.063, "insulator_gap_ev": 0.096, "density_g_cm3": 0.117, "optical_permittivity": 0.054}, "partly_crystallised_but_counted_with_the_rest": {"stacks": "0 of 10", "cells_of_the_glass": "0 of 6"}, "definitions": "The barrier for holes is the channel's valence edge less the insulator's, and that for electrons is the insulator's conduction edge less the channel's. By our own rule, the glass's valence edge passes over one filled level for every 20 anions, which in oxides usually puts it 0.2 to 0.7 eV under the highest, and with nitrogen can put it further. Its conduction edge passes over up to as many empty levels that are spread over fewer than ten atoms.", "run_times": ["r²SCAN and HSE06 on the channel's crystal in our DFT code (4 atoms): 11 s on 16 vCPUs (Intel Xeon).", "melt, quench and vibrations of the glass with PET-MAD, 6 runs (99 atoms): 1,754 to 2,446 s each on 4 vCPUs (AMD EPYC).", "r²SCAN relaxation of the glass in our DFT code, 6 runs (99 atoms): 129 to 827 s each on 16 vCPUs (AMD EPYC, Intel Xeon).", "levels of the glass in our DFT code, once with HSE06 and twice with dielectric-dependent PBE0, 6 runs (99 atoms): 423 to 873 s each on 16 vCPUs (AMD EPYC, Intel Xeon).", "melt and quench of the insulator on the channel with PET-MAD, 10 runs (284 atoms): 1,059 to 1,994 s each on 16 vCPUs (AMD EPYC).", "r²SCAN relaxation of the stack in our DFT code, 10 runs (374 atoms): 414 to 840 s each on 16 vCPUs (AMD EPYC, Intel Xeon)."]}